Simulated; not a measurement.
{"formula": "MgNiCo2O6", "space_group": "P-1", "property": "relaxed structure and formation energy", "method": {"name": "r²SCAN+U (U = 2.4 eV on Ni and 2.3 eV on Co)", "program": "dft", "known_error": "On oxides and halides with a U in our tests, it missed measured formation enthalpies by 0.03 eV per atom and volumes by 1% on average. Its competing phases and elements may have used any of our builds. Put on one zero, their energies agreed within 0.13 meV per atom in nine of ten, but about one magnetic run in fifty ended in another state."}, "notes": ["A learned potential took the relaxation's first steps, and DFT finished it. No distortion of lower symmetry was looked for, except any that an order of spins or orbitals brings, so the crystal may be unstable against one.", "The hull is built from a list of measured and predicted phases of these elements, in the same method. Most of those were relaxed by a learned potential and then loosely by DFT, which in a few left the potential's cell as it was.", "The energies of the metals with a U, and of O₂, F₂ and Cl₂, each have a shift that is fitted to measured formation enthalpies.", "A label such as O1 counts that element's sites, in the structure's order.", "The crystal's structure is within 0.1 Å of space group C2/m.", "The formation energy is relative to hcp Mg, Ni's fitted energy, Co's fitted energy and O₂'s fitted energy.", "Its gap is called direct or indirect in the zone of the magnetic cell, which is twice as large as the crystal's primitive cell and folds its bands.", "In our tests on oxides, the gap in r²SCAN with a U missed measured ones by 0.5 eV on average, and was about as often too wide as too narrow.", "r²SCAN+U can choose the wrong magnetic order, or give one to a crystal that really has none.", "With a U, an order of the d orbitals can distort a crystal far more than it really does."], "caution": "Some of these results are doubtful; see the notes after them.", "structure": {"cell": {"a": 2.852, "b": 5.914, "c": 6.335, "alpha": 103.28, "beta": 102.42, "gamma": 90.19}, "sites": [["Mg", "1a", 0, 0, 0], ["Ni", "1c", 0, 0.5, 0], ["Co", "2i", 0.32, 0.176, 0.6522], ["O", "2i", 0.1498, 0.6241, 0.3345], ["O", "2i", 0.1789, 0.0417, 0.3454], ["O", "2i", 0.4898, 0.2389, 0.9643]], "relaxed_in": "r²SCAN+U (U = 2.4 eV on Ni and 2.3 eV on Co)", "before_relaxation": {"source": "a calculated one from the Materials Project", "space_group": "C2/m", "cell": {"a": 12.547, "b": 2.883, "c": 5.985, "beta": 103.87}, "sites": [["Mg", "2a", 0, 0, 0], ["Ni", "2c", 0, 0, 0.5], ["Co", "4i", 0.3264, 0, 0.175], ["O", "4i", 0.1667, 0, 0.6268], ["O", "4i", 0.1732, 0, 0.0421], ["O", "4i", 0.4822, 0, 0.2382]]}}, "values": {"formation_energy_eV_per_atom": -1.362, "energy_above_hull_meV_per_atom": 133, "band_gap_eV": 1.07, "gap_is_direct": false, "least_direct_gap_eV": 1.14, "density_g_per_cm3": 4.86, "volume_Å3_per_atom": 10.14, "magnetic_order": "antiferromagnetic", "kind_of_order_is_decided_in_this_method": true, "net_moment_μB_per_formula_unit": 0.0, "dimensions_of_bonding": 3, "is_polar": false, "nearest_neighbours_Å": {"Co–O": 1.79, "Ni–O": 2.03, "Mg–O": 2.05}, "neighbours": {"Mg": "6 O (2 at 2.05, 2 at 2.07 and 2 at 2.09 Å) [MgO₆ octahedron, angles 78 to 102°]", "Ni": "6 O (2 at 2.03, 2 at 2.06 and 2 at 2.09 Å) [NiO₆ octahedron, angles 79 to 101°]", "Co": "6 O at 1.79 to 1.93 Å [CoO₆ octahedron, angles 80 to 101°]", "O1": "2 Co at 1.79 and 1.89 Å and 1 Ni at 2.03 Å", "O2": "3 Co (1 at 1.88, 1 at 1.92 and 1 at 1.93 Å) and 1 Mg at 2.09 Å", "O3": "1 Co at 1.88 Å, 2 Mg at 2.05 and 2.07 Å and 2 Ni at 2.06 and 2.09 Å"}, "shortest_distances_of_other_pairs_Å": {"Co–Co": 2.83, "Mg–Mg": 2.85, "Ni–Ni": 2.85, "Ni–Co": 2.88, "Mg–Co": 2.95, "Mg–Ni": 2.96}, "lowest_mixture_of_other_formulas": [{"formula": "MgCo2O4", "space_group": "Fd-3m", "share_of_atoms": 0.7, "formation_energy_eV_per_atom": -1.78, "structure_is_from": "the Materials Project"}, {"formula": "Ni7O8", "space_group": "Fm-3m", "share_of_atoms": 0.214, "formation_energy_eV_per_atom": -1.166, "structure_is_from": "our own calculations"}, {"formula": "O2", "share_of_atoms": 0.086}], "energy_above_that_mixture_meV_per_atom": 133}, "notes_on_the_results": {"notes": ["The crystal's relaxation began in space group C2/m with 10 atoms in the primitive cell, and didn't keep that symmetry.", "Through its 6 O, Mg shares edges with 2 Mg, 2 Ni and 4 Co, and corners with 4 Ni and 2 Co. Through its 6 O, Ni shares edges with 2 Mg, 2 Ni and 4 Co, and corners with 4 Mg. Through its 6 O, Co shares edges with 2 Mg, 2 Ni and 4 Co, and a corner with 1 Mg.", "Another structure of this formula, one from the Materials Project in space group Cm, lies 8 meV per atom below the crystal. That structure has a formation energy of −1.370 eV per atom and 10.0 Å³ per atom, and is listed with 10 atoms in its primitive cell. On its own mesh of k-points, that structure's gap is 0.8 eV in r²SCAN+U (a full calculation may find another magnetic order, and a gap that differs by about 1 eV).", "Occupations of the d shells' natural orbitals, out of 1 for each spin, with U = 2.3 eV on Co and 2.4 eV on Ni: Ni, majority 1.00 × 3, 0.99, 0.98 and minority 1.00, 0.99 × 2, 0.17, 0.14; Co, majority 1.00, 0.99 × 2, 0.53, 0.52 and minority 0.99, 0.98, 0.47, 0.36, 0.25.", "The electrons with a U may settle in several states, and this is the lowest that a search found in this cell. The orbitals with a U have less symmetry than the starting structure, and the atoms were free to follow."]}, "run_times": {"relaxation_and_ground_state": ["The learned potential PET-OMat, first guess at the structure, which DFT may not use (10 atoms): 14 s on 4 vCPUs (AMD EPYC).", "r²SCAN+U single point, 22 runs: from 8 s (10 atoms, 135 k-points, light settings) to 38 s (10 atoms, 96 k-points, spin-polarised) on 4 vCPUs (AMD EPYC), summing to 6.5 min.", "r²SCAN+U single point, 16 runs (spin-polarised): from 8 s (20 atoms, 81 k-points, light settings) to 28 s (20 atoms, 210 k-points) on 16 vCPUs (AMD EPYC), summing to 3.3 min.", "r²SCAN+U search for the lowest filling of the orbitals, 4 runs (spin-polarised, light settings): from 23 s (20 atoms, 18 k-points) to 3.3 min (10 atoms, 25 k-points) on 4 vCPUs (AMD EPYC), summing to 7.2 min.", "r²SCAN+U single point (10 atoms, 96 k-points, spin-polarised): 98 s on 4 vCPUs (AMD EPYC).", "r²SCAN+U relaxation, 6 runs: from 10 s (10 atoms, 450 k-points, 2 steps) to 50 s (20 atoms, 100 k-points, spin-polarised, 12 steps) on 16 vCPUs (AMD EPYC), summing to 2.6 min.", "r²SCAN+U single point with band energies, 3 runs (20 atoms, 210 k-points, spin-polarised): from 27 s (bands at 30 k-points) to 35 s (bands at 45 k-points) on 16 vCPUs (AMD EPYC), summing to 93 s.", "Together these used 3.0 vCPU-hours."]}}